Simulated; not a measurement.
{"material": "I-4 Ti₃Ge(100) on I4/mmm MoSi₂(001)", "family": "joints between two conductors", "design": {"substrate": "MoSi2", "film": "Ti3Ge", "fit": 1}, "method": "One abrupt interface between two stoichiometric slabs in vacuum, at 0 K, with the film strained to the substrate. Indices are on the axes of each space group's standard setting. Each crystal was relaxed beforehand in r²SCAN+rVV10 in VASP. The learned potential PET-MAD ranked its faces and endings, and with D3 chose the arrangement, and but for magnetic metals and some other magnets set the film's thinning and inner displacements and each slab's far face, which DFT holds as they are. r²SCAN+rVV10 in our DFT code (PAW, 480 eV, dipole correction) relaxed up to 6 Å on each side of the interface, and the same atoms of each slab alone, for up to three pairs of endings. The values are those of the pair with the highest work of separation less the cost of its two cuts, which is the potential's less what the bare slabs gain in DFT.", "check_against_measurements": {"summary": "The works were compared with published values for 30 pairs. The 6 pairs of solid elements, whose values rest on estimated surface energies, were 0.27 J/m² off (root mean square), but the 24 of a metal on a carbide, nitride or boride, mostly measured as liquid drops and then raised by 28% (the median by which the solid metals' calculated surface energies exceed their liquids' measured surface tensions), were 1.3 J/m² too high on average, and their differences hardly beat predicting none (1.15 against 1.26 J/m²). The work functions of 41 faces, nearly all of elements, were 0.31 eV off, and 0.11 eV too low on average. Works between other compounds, and the distance, are unchecked. About a fifth of the library was added after this comparison: most of its magnets, ordered alloys and semimetals, every crystal of over 24 atoms, and those with Pr, Nd or a noble gas.", "properties": {"work of separation": {"bar": "missed, with an error in a change of 1.18 J/m², against a bar of 0.45 and 1.44 for predicting no change", "least_change_taken_as_resolved": "1.45 J/m²"}, "contact potential": {"bar": "missed, with an error in a change of 0.41 eV, against a bar of 0.30 and 0.82 for predicting no change", "least_change_taken_as_resolved": "0.45 eV"}}}, "warnings": ["Nothing tests how far the two crystals would react in time, or whether this interface could be grown. Other faces, endings or oxygen contents can give very different values."], "caution": "Some of these results are doubtful; see the notes after them.", "substrate": {"formula": "MoSi2", "space_group": "I4/mmm", "lattice_lengths_A": [3.198, 3.198, 7.817], "face": "(001)", "cells_in_the_ending": 1, "outer_planes_before_relaxing": "Si, Mo at 1.3 Å, Si at 2.6 Å", "on_the_relaxed_bare_face": "each element's outermost atom lies at a depth of 0.0 Å for Si and 1.2 Å for Mo", "bare_work_function_eV": 4.6}, "film": {"formula": "Ti3Ge", "space_group": "I-4", "lattice_lengths_A": [10.184, 10.184, 5.129], "face": "(100)", "cells_in_the_ending": 1, "outer_planes_before_relaxing": "TiGe, Ti₂ at 0.7 Å, Ti at 1.2 Å, TiGe at 1.7 Å", "on_the_relaxed_bare_face": "each element's outermost atom lies at a depth of 0.0 Å for Ge and 0.2 Å for Ti", "note": "The lattice lengths are the unstrained crystal's, and the bare levels the strained film's.", "bare_work_function_eV": 3.91}, "fit": "2 cells of Ti₃Ge(100) on 10 of MoSi₂(001), with [001] along [130], in 102.3 Å² and 186 atoms; the film is strained by −0.7% and −1.4% in the plane and +0.8% along its normal", "values": {"work_of_separation_J_per_m2": 3.77, "shortest_distance_across_A": 2.37, "contact_potential_eV": -0.7}, "standard_errors": {}, "definitions": {"work_of_separation_J_per_m2": "The energy to part the interface into two relaxed slabs, with the film still strained.", "shortest_distance_across_A": "The shortest distance between an atom of the substrate and one of the film.", "contact_potential_eV": "The film's work function less the substrate's, on the bare faces that join."}, "search": ["the learned potential PET-MAD, with D3's dispersion, relaxed 48 placings of 3 pairs of endings, and has a work of separation of 3.84 J/m² for this one", "MoSi₂ ends, before relaxing and in one cell of its face, in Si, Mo at 1.3 Å, Si at 2.6 Å", "Ti₃Ge ends, before relaxing and in one cell of its face, in TiGe, Ti₂ at 0.7 Å, Ti at 1.2 Å, TiGe at 1.7 Å"], "other_endings": ["in the same DFT with Ti₃Ge ending in Ti, TiGe at 0.5 Å, Ti at 0.7 Å, TiGe at 1.5 Å, which ranks 0.21 J/m² behind: contact potential −1.07 eV and work of separation 3.64 J/m², with a bare work function of 3.53 eV for Ti₃Ge and Ti–Si nearest across (its joined cell's furthest atom, of Si, moved 1.74 Å; less sure, for a rearranged joined cell)", "in the same DFT with Ti₃Ge ending in Ti₂, TiGe at 0.8 Å, TiGe at 1.4 Å, Ti₂ at 2.1 Å, which ranks 0.39 J/m² behind: contact potential −1.13 eV and work of separation 3.47 J/m², with a bare work function of 3.48 eV for Ti₃Ge and Ti–Si nearest across (its joined cell's furthest atom, of Si, moved 1.33 Å; less sure, for a rearranged joined cell)"], "bonding": "shortest distance across 2.37 Å (Ge–Si, the film's atom first); contacts within 1.17 times their covalent radii and 0.7 Å of both atoms' shortest: Ge–Si 3.9 per nm² at 2.37–2.68 Å, Ti–Si 29.3 per nm² at 2.41–3.07 Å, Ti–Mo 2.0 per nm² at 2.71–2.80 Å, Ge–Mo 1.0 per nm² at 2.83 Å", "structure": {"cell_A": [[3.198, 9.594, 0.0], [-9.594, 3.198, 0.0], [0.0, 0.0, 40.32]], "symbols": "Si Mo Si Si Mo Si Si Mo Si Si Mo Si Si Mo Si Si Mo Si Si Mo Si Si Mo Si Si Mo Si Si Mo Si Si Mo Si Si Mo Si Si Mo Si Si Mo Si Si Mo Si Si Mo Si Si Mo Si Si Mo Si Si Mo Si Si Mo Si Si Mo Si Si Mo Si Si Mo Si Si Mo Si Si Mo Si Si Mo Si Si Mo Si Si Mo Si Si Mo Si Si Mo Si Ti Ge Ti Ti Ti Ti Ge Ti Ti Ge Ti Ti Ti Ti Ge Ti Ti Ge Ti Ti Ti Ti Ge Ti Ti Ge Ti Ti Ti Ti Ge Ti Ti Ge Ti Ti Ti Ti Ge Ti Ti Ge Ti Ti Ti Ti Ge Ti Ti Ge Ti Ti Ti Ti Ge Ti Ti Ge Ti Ti Ti Ti Ge Ti Ti Ge Ti Ti Ti Ti Ge Ti Ti Ge Ti Ti Ti Ti Ge Ti Ti Ge Ti Ti Ti Ti Ge Ti Ti Ge Ti Ti Ti Ti Ge Ti", "substrate_atoms": 90, "positions_from_the_learned_potential_A": [[-4.79, 4.79, 7.1], [-6.4, 3.2, 8.34], [-4.8, 4.8, 9.6], [-3.2, 6.4, 10.9], [-4.8, 4.8, 12.17], [-6.4, 3.19, 13.44], [-4.8, 4.8, 14.7], [-6.4, 3.12, 15.91], [-4.89, 4.68, 17.06], [-4.79, 7.99, 7.1], [-6.4, 6.39, 8.34], [-4.8, 7.99, 9.6], [-3.2, 9.59, 10.9], [-4.8, 7.99, 12.17], [-6.39, 6.42, 13.49], [-4.82, 7.97, 14.92], [-6.44, 6.41, 16.1], [-3.56, 7.45, 18.04], [-4.79, 11.19, 7.1], [-6.4, 9.59, 8.34], [-4.8, 11.19, 9.6], [-6.4, 3.2, 10.9], [-4.8, 11.19, 12.17], [-6.39, 9.58, 13.45], [-4.79, 11.17, 14.71], [-6.44, 9.69, 15.96], [-4.8, 11.21, 17.18], [-1.6, 4.79, 7.1], [-3.2, 3.2, 8.34], [-1.6, 4.8, 9.6], [-0.0, 6.4, 10.9], [-1.6, 4.8, 12.17], [-3.21, 3.18, 13.47], [-1.6, 4.78, 14.75], [-3.21, 3.14, 16.07], [-1.59, 4.69, 17.29], [-1.6, 7.99, 7.1], [-3.2, 6.39, 8.34], [-1.6, 7.99, 9.6], [-0.0, 9.59, 10.9], [-1.6, 7.99, 12.17], [-3.21, 6.41, 13.46], [-1.61, 8.01, 14.79], [-3.15, 6.29, 15.98], [-1.33, 8.14, 17.33], [-1.6, 11.19, 7.1], [-3.2, 9.59, 8.34], [-1.6, 11.19, 9.6], [-3.2, 3.2, 10.9], [-4.8, 1.6, 12.17], [-3.2, 9.56, 13.49], [-1.62, 11.14, 14.82], [-3.19, 9.53, 16.13], [-5.11, 1.88, 17.63], [-7.99, 4.79, 7.1], [-6.4, 12.79, 8.34], [-7.99, 4.8, 9.6], [-6.4, 6.4, 10.9], [-7.99, 4.8, 12.17], [-9.58, 3.22, 13.46], [-7.96, 4.83, 14.84], [-9.57, 3.23, 16.04], [-8.82, 5.02, 17.78], [-7.99, 7.99, 7.1], [-0.0, 3.2, 8.34], [-7.99, 7.99, 9.6], [-6.4, 9.59, 10.9], [1.6, 4.8, 12.17], [0.01, 3.2, 13.46], [-7.99, 8.01, 14.77], [-0.01, 3.27, 16.01], [1.63, 5.04, 17.29], [1.6, 7.99, 7.1], [-0.0, 6.39, 8.34], [1.6, 7.99, 9.6], [-0.0, 0.0, 10.9], [1.6, 7.99, 12.17], [-0.0, 6.41, 13.47], [1.59, 8.06, 14.75], [-0.01, 6.43, 16.05], [1.56, 8.0, 17.3], [-1.6, 1.6, 7.1], [-0.0, 9.59, 8.34], [-1.6, 1.6, 9.6], [-0.0, 3.2, 10.9], [-1.6, 1.6, 12.17], [-0.01, 9.61, 13.46], [-1.57, 1.62, 14.75], [0.04, 9.64, 16.01], [-1.54, 1.58, 17.27], [-4.31, 5.68, 33.09], [-5.61, 3.39, 33.22], [0.77, 2.95, 32.4], [-6.37, 7.68, 32.17], [-3.35, 2.77, 31.97], [0.32, 5.51, 31.54], [-2.28, 5.09, 31.65], [-6.23, 5.04, 31.24], [-5.71, 2.15, 30.61], [-8.71, 4.65, 30.4], [-1.14, 3.24, 30.25], [-7.81, 6.99, 29.81], [-4.0, 4.06, 29.53], [-2.94, 1.39, 29.31], [-5.6, 5.95, 28.74], [-7.03, 3.79, 28.64], [-0.22, 1.53, 28.07], [-0.06, 4.12, 27.99], [-4.96, 2.06, 27.52], [-2.46, 3.52, 27.28], [-7.3, 6.77, 26.91], [-5.27, 4.61, 26.5], [-7.99, 4.36, 26.24], [-2.21, 1.0, 26.15], [-0.17, 2.97, 25.48], [-3.11, 5.38, 25.38], [-5.11, 7.24, 25.14], [-3.82, 2.92, 24.71], [1.55, 4.83, 24.35], [-6.9, 5.39, 24.11], [-1.6, 1.96, 23.64], [-1.44, 4.6, 23.58], [-4.18, 5.47, 22.96], [-5.64, 3.29, 22.88], [0.61, 2.86, 22.38], [-6.51, 7.52, 22.1], [-3.15, 2.83, 21.76], [0.3, 5.39, 21.38], [-2.28, 5.18, 21.18], [-6.31, 5.03, 21.09], [-5.41, 2.41, 20.38], [-8.8, 4.6, 20.26], [-1.08, 3.23, 19.45], [-7.96, 6.93, 19.42], [-3.69, 4.41, 19.19], [-3.12, 1.48, 19.14], [-5.67, 6.19, 18.81], [-6.88, 3.86, 18.55], [-2.72, 10.48, 33.09], [-4.01, 8.19, 33.22], [2.37, 7.75, 32.4], [-7.97, 2.89, 32.17], [-1.75, 7.57, 31.97], [-1.28, 0.72, 31.54], [-0.68, 9.89, 31.65], [-4.64, 9.84, 31.24], [-4.12, 6.95, 30.61], [-7.11, 9.45, 30.4], [0.46, 8.04, 30.25], [-6.21, 11.78, 29.81], [-2.4, 8.85, 29.53], [-1.34, 6.18, 29.31], [-4.0, 10.75, 28.74], [-5.43, 8.59, 28.64], [1.38, 6.33, 28.07], [1.54, 8.92, 27.99], [-3.36, 6.86, 27.52], [-0.86, 8.31, 27.28], [-5.7, 11.57, 26.91], [-3.67, 9.41, 26.5], [-6.4, 9.16, 26.24], [-0.61, 5.8, 26.15], [1.43, 7.77, 25.48], [-1.51, 10.18, 25.38], [-6.71, 2.44, 25.14], [-2.22, 7.71, 24.71], [-0.05, 0.03, 24.35], [-5.3, 10.18, 24.11], [-0.01, 6.76, 23.64], [0.16, 9.4, 23.57], [-2.63, 10.28, 22.98], [-4.04, 8.05, 22.95], [2.18, 7.67, 22.38], [-8.05, 2.72, 21.97], [-1.65, 7.62, 21.81], [-1.33, 0.59, 21.37], [-0.75, 9.98, 21.23], [-4.98, 9.69, 21.3], [-4.09, 7.11, 20.5], [-7.35, 9.5, 20.11], [0.39, 8.2, 19.66], [-6.58, 11.95, 19.21], [-2.41, 9.25, 19.36], [-1.47, 6.37, 19.13], [-4.26, 11.08, 19.49], [-5.54, 8.87, 18.4]], "relaxed_positions_A": [[-4.79, 4.79, 7.1], [-6.4, 3.2, 8.34], [-4.8, 4.8, 9.6], [-3.2, 6.4, 10.9], [-4.8, 4.8, 12.17], [-6.4, 3.19, 13.44], [-4.81, 4.79, 14.72], [-6.39, 3.12, 15.95], [-4.91, 4.69, 17.09], [-4.79, 7.99, 7.1], [-6.4, 6.39, 8.34], [-4.8, 7.99, 9.6], [-3.2, 9.59, 10.9], [-4.8, 7.99, 12.17], [-6.39, 6.41, 13.49], [-4.83, 7.98, 14.92], [-6.42, 6.41, 16.11], [-3.5, 7.48, 18.06], [-4.79, 11.19, 7.1], [-6.4, 9.59, 8.34], [-4.8, 11.19, 9.6], [-6.4, 3.2, 10.9], [-4.8, 11.19, 12.17], [-6.39, 9.59, 13.46], [-4.79, 11.18, 14.74], [-6.43, 9.71, 16.03], [-4.78, 11.22, 17.22], [-1.6, 4.79, 7.1], [-3.2, 3.2, 8.34], [-1.6, 4.8, 9.6], [-0.0, 6.4, 10.9], [-1.6, 4.8, 12.17], [-3.21, 3.18, 13.47], [-1.58, 4.77, 14.79], [-3.22, 3.14, 16.11], [-1.61, 4.67, 17.35], [-1.6, 7.99, 7.1], [-3.2, 6.39, 8.34], [-1.6, 7.99, 9.6], [-0.0, 9.59, 10.9], [-1.6, 7.99, 12.17], [-3.2, 6.41, 13.47], [-1.62, 7.99, 14.83], [-3.16, 6.27, 16.03], [-1.24, 8.19, 17.45], [-1.6, 11.19, 7.1], [-3.2, 9.59, 8.34], [-1.6, 11.19, 9.6], [-3.2, 3.2, 10.9], [-4.8, 1.6, 12.17], [-3.2, 9.56, 13.49], [-1.63, 11.14, 14.82], [-3.21, 9.51, 16.2], [-5.11, 2.0, 17.76], [-7.99, 4.79, 7.1], [-6.4, 12.79, 8.34], [-7.99, 4.8, 9.6], [-6.4, 6.4, 10.9], [-7.99, 4.8, 12.17], [-9.58, 3.22, 13.47], [-7.96, 4.82, 14.86], [-9.57, 3.24, 16.09], [-8.96, 4.94, 17.92], [-7.99, 7.99, 7.1], [-0.0, 3.2, 8.34], [-7.99, 7.99, 9.6], [-6.4, 9.59, 10.9], [1.6, 4.8, 12.17], [0.02, 3.2, 13.47], [-7.98, 8.02, 14.8], [0.01, 3.27, 16.1], [1.66, 5.03, 17.31], [1.6, 7.99, 7.1], [-0.0, 6.39, 8.34], [1.6, 7.99, 9.6], [-0.0, 0.0, 10.9], [1.6, 7.99, 12.17], [-0.0, 6.41, 13.48], [1.58, 8.07, 14.78], [-0.02, 6.44, 16.1], [1.51, 8.03, 17.37], [-1.6, 1.6, 7.1], [-0.0, 9.59, 8.34], [-1.6, 1.6, 9.6], [-0.0, 3.2, 10.9], [-1.6, 1.6, 12.17], [-0.01, 9.6, 13.47], [-1.56, 1.64, 14.77], [0.03, 9.65, 16.01], [-1.6, 1.58, 17.29], [-4.32, 5.67, 33.17], [-5.61, 3.39, 33.3], [0.77, 2.94, 32.48], [-6.38, 7.67, 32.25], [-3.35, 2.76, 32.05], [0.32, 5.51, 31.62], [-2.28, 5.09, 31.73], [-6.24, 5.03, 31.33], [-5.72, 2.14, 30.69], [-8.71, 4.65, 30.48], [-1.14, 3.23, 30.33], [-7.81, 6.98, 29.89], [-4.0, 4.05, 29.61], [-2.94, 1.38, 29.39], [-5.6, 5.94, 28.82], [-7.03, 3.78, 28.72], [-0.22, 1.53, 28.15], [-0.07, 4.11, 28.07], [-4.96, 2.05, 27.6], [-2.46, 3.51, 27.36], [-7.31, 6.77, 26.99], [-5.27, 4.6, 26.58], [-8.0, 4.35, 26.32], [-2.22, 0.99, 26.23], [-0.17, 2.97, 25.57], [-3.11, 5.37, 25.46], [-5.11, 7.23, 25.22], [-3.82, 2.91, 24.79], [1.55, 4.82, 24.43], [-6.9, 5.38, 24.19], [-1.62, 1.94, 23.72], [-1.46, 4.58, 23.65], [-4.18, 5.46, 23.03], [-5.65, 3.27, 22.95], [0.6, 2.84, 22.5], [-6.52, 7.51, 22.18], [-3.15, 2.81, 21.81], [0.29, 5.36, 21.46], [-2.31, 5.17, 21.22], [-6.31, 5.05, 21.17], [-5.44, 2.4, 20.47], [-8.8, 4.59, 20.37], [-1.09, 3.2, 19.59], [-8.01, 6.93, 19.42], [-3.7, 4.32, 19.19], [-3.11, 1.46, 19.21], [-5.7, 6.17, 18.84], [-6.92, 3.85, 18.61], [-2.72, 10.47, 33.17], [-4.01, 8.18, 33.3], [2.37, 7.74, 32.48], [-7.98, 2.88, 32.25], [-1.75, 7.56, 32.05], [-1.28, 0.71, 31.62], [-0.68, 9.88, 31.73], [-4.64, 9.83, 31.33], [-4.12, 6.94, 30.69], [-7.11, 9.44, 30.48], [0.46, 8.03, 30.33], [-6.21, 11.78, 29.89], [-2.4, 8.85, 29.61], [-1.34, 6.18, 29.39], [-4.0, 10.74, 28.82], [-5.43, 8.58, 28.72], [1.38, 6.32, 28.15], [1.53, 8.91, 28.07], [-3.36, 6.85, 27.6], [-0.86, 8.31, 27.36], [-5.71, 11.56, 26.99], [-3.67, 9.4, 26.58], [-6.4, 9.15, 26.32], [-0.62, 5.79, 26.23], [1.43, 7.76, 25.57], [-1.51, 10.17, 25.46], [-6.71, 2.43, 25.22], [-2.22, 7.7, 24.79], [-0.05, 0.02, 24.43], [-5.3, 10.18, 24.19], [-0.03, 6.73, 23.72], [0.15, 9.37, 23.66], [-2.65, 10.27, 23.06], [-4.03, 8.02, 23.01], [2.16, 7.64, 22.48], [-8.07, 2.71, 22.06], [-1.65, 7.59, 21.87], [-1.32, 0.58, 21.46], [-0.75, 9.96, 21.32], [-4.95, 9.67, 21.37], [-4.11, 7.1, 20.52], [-7.33, 9.44, 20.18], [0.42, 8.14, 19.81], [-6.58, 11.92, 19.25], [-2.41, 9.22, 19.47], [-1.44, 6.35, 19.18], [-4.26, 11.06, 19.53], [-5.54, 8.85, 18.44]], "largest_force_eV_per_A": 0.051}, "notes_on_the_results": {"warnings": ["The joined cell has rearranged, moving an atom of Si in MoSi₂ by 1.6 Å, and another search could end elsewhere."]}, "run_times": ["structure search with the learned potential PET-MAD and D3 (186 atoms): 536 s on 16 vCPUs (AMD EPYC).", "r²SCAN+rVV10 relaxation of a slab in our DFT code, 8 runs (90 to 186 atoms): 86 to 2,102 s each on 16 vCPUs (AMD EPYC).", "r²SCAN+rVV10 single point of a slab in our DFT code, 3 runs (186 atoms): 274 to 324 s each on 60 vCPUs (Intel Xeon).", "r²SCAN+rVV10 single point of a slab in our DFT code, 4 runs (90 to 96 atoms): 86 to 185 s each on 16 vCPUs (AMD EPYC)."]}